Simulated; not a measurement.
{"formula": "CsNaUCl6", "space_group": "P-31c", "property": "effective masses", "method": {"name": "r²SCAN+U without spin–orbit coupling or phonons, as the bare bands' conductivity masses, averaged over each edge's carriers at 300 K", "program": "The DFT code and BoltzTraP2 26.3.1"}, "notes": ["A carrier's mass is the harmonic mean over directions.", "The distance to the next band is the least at one k-point, among the states within 0.1 eV of the edge.", "A density-of-states mass is that of one band with both spins which would hold as many carriers.", "The moments are held in their order, which a real crystal may have lost at 300 K. Another order, even of nearly the same energy, can halve or double a heavy mass.", "Values are capped at 50 mₑ. A heavier mass is only rough, and the interpolation's noise can make it far too light.", "These masses can depend strongly on the U, and with the same U two codes differed by a quarter in one of our tests. Real carriers in such a crystal may hop as small polarons, which are left out.", "In reality an actinide's 5f bands are much changed by spin–orbit coupling and by correlation, which are left out, so the figures for any edge that is made of them are only a rough guide.", "The remaining notes are on the crystal's structure and ground state.", "The ground state's moments on uranium are the spins alone, without the orbital moments that spin–orbit coupling brings. The real moments on uranium, and their order, may be quite different, or they may vanish.", "In our tests on UO₂, CeO₂ and CeF₃, the gap in r²SCAN+U was about 1 to 3 eV too narrow (against the measured gaps in Chen and Kaltsoyannis, J. Phys. Chem. C 126, 11426, 2022; Lukens et al., Chemical Science, 2023; and Itoh et al., Journal of Luminescence, 2009).", "With spin–orbit coupling a gap in r²SCAN+U is usually too narrow, so it needn't be nearer the real one than the gap without.", "r²SCAN+U can choose the wrong magnetic order, or give one to a crystal that really has none."], "caution": "Some of these results are doubtful; see the notes after them.", "values": {"electron_mass_mₑ": "over 50", "electron_masses_by_direction_mₑ": {"in the ab plane": "over 50", "along c": "over 50"}, "electron_density_of_states_mass_mₑ": 18, "effective_density_of_conduction_states_at_300_K_per_cm3": 1.9e+21, "conduction_bottom_at": "M", "distance_to_the_next_conduction_band_of_its_spin_eV": 0.0, "distance_to_the_conduction_bottom_of_the_other_spin_eV": 0.91, "hole_mass_mₑ": "over 50", "hole_masses_by_direction_mₑ": {"in the ab plane": "over 50", "along c": "over 50"}, "hole_density_of_states_mass_mₑ": 17, "effective_density_of_valence_states_at_300_K_per_cm3": 1.7e+21, "valence_top_at": "M", "distance_to_the_next_valence_band_of_its_spin_eV": 0.0, "distance_to_the_valence_top_of_the_other_spin_eV": 1.56}, "structure": {"cell": {"a": 7.106, "c": 15.373}, "sites": [["Cs", "2b", 0, 0, 0], ["Na", "2c", "1/3", "2/3", 0.25], ["U", "2d", "2/3", "1/3", 0.25], ["Cl", "12i", 0.0177, 0.3804, 0.6498]], "relaxed_in": "r²SCAN+U (U = 1 eV on uranium)", "starting_structure": "a calculated one from the Alexandria database"}, "ground_state": {"method": "r²SCAN+U", "program": "dft", "energy_above_hull_meV_per_atom": 13, "magnetic_order": "ferromagnetic", "kind_of_order_is_decided_in_this_method": false}, "notes_on_the_results": {"notes": ["Electrons, whose edge lies at M: 51 mₑ in the ab plane and 540 along c, with a harmonic mean of 74. Their density-of-states mass, that of one band with both spins which would hold as many carriers as all their valleys do, is 17.9 mₑ. At the edge's own wavevector, the next band of its spin lies 0.02 eV higher. Among the states within 0.1 eV of the edge, that vertical distance falls to zero. The other spin's edge lies about 0.91 eV higher.", "Holes, whose edge lies at M: 51 mₑ in the ab plane and 550 along c, with a harmonic mean of 73. Their density-of-states mass, that of one band with both spins which would hold as many carriers as all their valleys do, is 16.7 mₑ. At the edge's own wavevector, the next band of its spin lies 0.02 eV lower. Among the states within 0.1 eV of the edge, that vertical distance falls to zero. The other spin's edge lies about 1.56 eV lower.", "The gap of these bands, 1.93 eV, is well under HSE06's, 3.33, so their edges may be other states than the real ones, or have other shapes.", "A check of the slopes at some points suggests that the interpolation makes the electrons about 11% too heavy.", "The remaining notes are on the crystal's structure and ground state.", "The magnetic order is undecided, since the lowest states are too close to rank with confidence. The spins lie 7.1 Å or more apart and hardly couple, so they would be paramagnetic at all but the lowest temperatures."], "on_the_method": {"known_error": "We have no test on magnets or on bands as narrow as its electrons' and holes', whose masses depend strongly on the functional and the U, and whose real carriers often hop as small polarons."}}, "run_times": {"this_property": ["r²SCAN+U single point with band energies, 5 runs (18 atoms, 75 k-points, spin-polarised): from 39 s (bands at 17 k-points) to 4.5 min (bands at 320 k-points) on 16 vCPUs (Intel Xeon), summing to 11 min.", "BoltzTraP2, band interpolation and Boltzmann transport (18 atoms, 8 bands, 17 irreducible k-points): 4 s on 4 vCPUs (AMD EPYC).", "Together these used 2.9 vCPU-hours."]}}